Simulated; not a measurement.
{"formula": "Na3SbO3", "space_group": "I-43m", "property": "second-order optical susceptibility", "method": {"name": "r²SCAN perturbation theory to third order, for the electrons at low frequency with the ions held", "program": "The DFT code for the response for the crystal's structure, with our own scripts for the figures over directions", "known_error": "In our tests on 17 crystals with gaps over 1.5 eV in r²SCAN, a main entry was typically 15% from the one measured with infrared light and at worst 3 times it, in NaNO₂, and small entries were far rougher."}, "notes": ["The response has local fields but no excitons, and keeps r²SCAN's own gap, which is about 3.4 eV on its k-mesh, though a mesh can miss the band edges.", "d is half of χ⁽²⁾, in Voigt's notation with x, y and z along a, b and c. Symmetry, and Kleinman's at low frequency, gives the entries that aren't listed, and all change sign in the inverted crystal.", "A powder's d is Kurtz and Perry's root mean square over orientations, which ignores phase matching. The largest d is a size, without its sign.", "Miller's ratio is the powder's d over the cube of the mean linear susceptibility.", "A direction in square brackets is a lattice vector's.", "The values leave out spin–orbit coupling.", "The remaining notes are on the crystal's structure and ground state.", "The gap in r²SCAN is typically 20 to 30% too narrow, by our tests."], "structure": {"cell": {"a": 9.465}, "sites": [["Na", "24g", 0.1216, 0.1216, 0.3972], ["Sb", "8c", 0.3547, 0.3547, 0.3547], ["O", "24g", 0.1304, 0.1304, 0.6486]], "relaxed_in": "r²SCAN", "starting_structure": "a calculated one from the Materials Project"}, "values": {"powder_d_pm_per_V": 0.25, "largest_d_with_pump_and_harmonic_polarised_alike_pm_per_V": 0.34, "light_polarised_for_that_d": "along [111]", "d_pm_per_V": {"d14": -0.29}, "refractive_index": 1.8, "miller_ratio_pm_per_V": 0.022}, "ground_state": {"method": "r²SCAN", "program": "dft", "energy_above_hull_meV_per_atom": 0, "magnetic_order": "none"}, "notes_on_the_results": {"notes": ["The structure was relaxed with older ones."]}, "run_times": {"this_property": ["r²SCAN DFPT Raman tensors and χ⁽²⁾ with their ground state (28 atoms, 2×2×2 k-mesh, further k-points of its own for the field's response): 1.9 min on 16 vCPUs (Intel Xeon)."]}}